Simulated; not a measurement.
{"material": "amorphous AlN on 3C-SiC", "family": "amorphous insulators on silicon, germanium and other cubic channels", "design": {"channel": "3C-SiC", "host": "Al", "guest": null, "share": 0.4, "nitrogen": 1}, "what": "one periodic stack of amorphous AlN and 3C-SiC(001), with two interfaces", "formula": "Al62C60N74O2Si70", "method": "A stack is periodic, with two abrupt interfaces on 3C-SiC(001), and has no native oxide, interlayer, hydrogen or fixed charge. Both of the channel's faces end in Si. The insulator has just enough extra anions to take the electrons of the faces' cut bonds. The insulator was melted and quenched between the faces by the learned potential PET-MAD, with every mass set to 25 u, under restraints that keep the channel whole, its back bonds free of anions, the anions apart and the film unpolarised. Then r²SCAN relaxed it for up to about eight steps at one k-point, with the channel's inner planes held, and lined up the two sides by the potentials at their atoms. The insulator's edges are medians over 6 cells of the glass alone, which PET-MAD quenched and r²SCAN relaxed. They are from PBE0 with 1/ε∞ of exact exchange, in one snapshot of PET-MAD's zero-point and 300 K vibrations. The channel's edges are HSE06's at r²SCAN's lattice, with the valence edge raised as spin–orbit coupling raises r²SCAN's. The code is our DFT code, but for the channel's lattice and spin–orbit shift and the glass's ε∞, which are VASP's.", "check_against_measurements": {"summary": "This method failed its check, against internal photoemission from one group on 12 channels and photoemission from seven groups on silicon. Between channels, a change in the insulator's conduction edge over the channel's valence edge was 0.68 eV off (root mean square), where 0.5 was allowed and predicting no change gives 0.70. A change of insulator was 0.69 eV off for electrons, against 0.64, and 0.87 for holes, against 0.92. Without silica, both were about twice as far off as predicting no change. Against internal photoemission, the conduction edges of insulators other than silica lay 0.5 eV too low on silicon, on average, and 0.5 eV too high on germanium. Barriers for holes were 0.7 eV too high on average, and Al₂O₃'s and HfO₂'s on silicon 0.9 to 2.3 eV too high. Nine of the alloy channels weren't compared, SiGe among them. The channel's gap, which the barrier for electrons subtracts, is unchecked, as are the density, the permittivity and the bonds.", "properties": {}}, "caveats": ["The potential feels no long-range field, and it sets where the ions near the interface end up, and so the interface's dipole. Melting eight pairs again in r²SCAN moved their mean barriers by up to 0.7 eV, and the standard errors leave that out.", "A stack has a gap if r²SCAN gives it over 0.3 eV at its one k-point. The others are averaged in, and the mean is unsound if they are the majority.", "By our own rule, a cell is partly crystallised if its cations' strongest Bragg peak is over half a perfect crystal's. Glassy ones have 0.15 to 0.4 of it, and some lie between.", "The hybrid's gaps of these glasses can miss those of real films by about 2 eV either way. Silica's is 9.9 eV against a measured 8.9 (Afanas'ev and Stesmans, 2000)."], "this_stack": {"electron_barrier_ev": 2.266, "hole_barrier_ev": -0.849, "r2scan_gap_at_one_k_point_ev": 0.667}, "mean_of_all_stacks": {"electron_barrier_ev": 1.843, "hole_barrier_ev": -0.426, "percent_with_a_gap": 70.0}, "partly_crystallised": false, "strongest_bragg_peak_of_the_cations": 0.362, "mean_atom_of_the_channel_faces": {"bonds_to_insulator_anions": 2.0, "bonds_to_insulator_cations": 0.05, "bonds_along_the_face": 0.0, "share_with_under_four_bonds": 0.0}, "largest_force_left_ev_angstrom": 0.054, "quench_ps": 13.8, "structure_from_learned_potential": {"lattice_angstrom": [[8.708, 4.354, 0.0], [-4.354, 8.708, 0.0], [0.0, 0.0, 31.474]], "sites_fractional": [["Si", 0.9954, 0.9939, 0.4157], ["Si", 0.3003, 0.0931, 0.4141], ["Si", 0.1967, 0.394, 0.4134], ["Si", 0.4978, 0.4958, 0.4138], ["Si", 0.4033, 0.7971, 0.4156], ["Si", 0.6943, 0.8929, 0.416], ["Si", 0.5946, 0.192, 0.4148], ["Si", 0.8954, 0.2929, 0.4151], ["Si", 0.7966, 0.5953, 0.4147], ["Si", 0.0981, 0.6964, 0.4143], ["C", 0.2464, 0.2452, 0.3801], ["C", 0.3494, 0.9445, 0.3806], ["C", 0.447, 0.6461, 0.3805], ["C", 0.5498, 0.3465, 0.3805], ["C", 0.6487, 0.0445, 0.3811], ["C", 0.7501, 0.746, 0.3807], ["C", 0.8483, 0.4453, 0.3813], ["C", 0.9474, 0.145, 0.3813], ["C", 0.0483, 0.847, 0.381], ["C", 0.1477, 0.5466, 0.3806], ["Si", 0.0972, 0.1979, 0.3455], ["Si", 0.1992, 0.8984, 0.3457], ["Si", 0.2988, 0.5986, 0.3454], ["Si", 0.3986, 0.2982, 0.3456], ["Si", 0.4991, 0.9979, 0.3457], ["Si", 0.5988, 0.6986, 0.3458], ["Si", 0.6983, 0.3985, 0.3456], ["Si", 0.7973, 0.0975, 0.3459], ["Si", 0.8983, 0.7983, 0.3457], ["Si", 0.9977, 0.4983, 0.3456], ["C", 0.15, 0.05, 0.3113], ["C", 0.45, 0.15, 0.3113], ["C", 0.35, 0.45, 0.3113], ["C", 0.65, 0.55, 0.3113], ["C", 0.55, 0.85, 0.3113], ["C", 0.85, 0.95, 0.3113], ["C", 0.75, 0.25, 0.3113], ["C", 0.05, 0.35, 0.3113], ["C", 0.95, 0.65, 0.3113], ["C", 0.25, 0.75, 0.3113], ["Si", 0.0, 0.0, 0.2767], ["Si", 0.3, 0.1, 0.2767], ["Si", 0.2, 0.4, 0.2767], ["Si", 0.5, 0.5, 0.2767], ["Si", 0.4, 0.8, 0.2767], ["Si", 0.7, 0.9, 0.2767], ["Si", 0.6, 0.2, 0.2767], ["Si", 0.9, 0.3, 0.2767], ["Si", 0.8, 0.6, 0.2767], ["Si", 0.1, 0.7, 0.2767], ["C", 0.25, 0.25, 0.2421], ["C", 0.35, 0.95, 0.2421], ["C", 0.45, 0.65, 0.2421], ["C", 0.55, 0.35, 0.2421], ["C", 0.65, 0.05, 0.2421], ["C", 0.75, 0.75, 0.2421], ["C", 0.85, 0.45, 0.2421], ["C", 0.95, 0.15, 0.2421], ["C", 0.05, 0.85, 0.2421], ["C", 0.15, 0.55, 0.2421], ["Si", 0.1, 0.2, 0.2075], ["Si", 0.2, 0.9, 0.2075], ["Si", 0.3, 0.6, 0.2075], ["Si", 0.4, 0.3, 0.2075], ["Si", 0.5, 1.0, 0.2075], ["Si", 0.6, 0.7, 0.2075], ["Si", 0.7, 0.4, 0.2075], ["Si", 0.8, 0.1, 0.2075], ["Si", 0.9, 0.8, 0.2075], ["Si", 1.0, 0.5, 0.2075], ["C", 0.15, 0.05, 0.1729], ["C", 0.45, 0.15, 0.1729], ["C", 0.35, 0.45, 0.1729], ["C", 0.65, 0.55, 0.1729], ["C", 0.55, 0.85, 0.1729], ["C", 0.85, 0.95, 0.1729], ["C", 0.75, 0.25, 0.1729], ["C", 0.05, 0.35, 0.1729], ["C", 0.95, 0.65, 0.1729], ["C", 0.25, 0.75, 0.1729], ["Si", 0.0, 0.0, 0.1383], ["Si", 0.3, 0.1, 0.1383], ["Si", 0.2, 0.4, 0.1383], ["Si", 0.5, 0.5, 0.1383], ["Si", 0.4, 0.8, 0.1383], ["Si", 0.7, 0.9, 0.1383], ["Si", 0.6, 0.2, 0.1383], ["Si", 0.9, 0.3, 0.1383], ["Si", 0.8, 0.6, 0.1383], ["Si", 0.1, 0.7, 0.1383], ["C", 0.25, 0.25, 0.1038], ["C", 0.35, 0.95, 0.1038], ["C", 0.45, 0.65, 0.1038], ["C", 0.55, 0.35, 0.1038], ["C", 0.65, 0.05, 0.1038], ["C", 0.75, 0.75, 0.1038], ["C", 0.85, 0.45, 0.1038], ["C", 0.95, 0.15, 0.1038], ["C", 0.05, 0.85, 0.1038], ["C", 0.15, 0.55, 0.1038], ["Si", 0.0991, 0.2051, 0.0686], ["Si", 0.2001, 0.9043, 0.0695], ["Si", 0.3002, 0.602, 0.0695], ["Si", 0.3983, 0.3051, 0.0685], ["Si", 0.5002, 0.0041, 0.069], ["Si", 0.6003, 0.7024, 0.0692], ["Si", 0.6993, 0.4035, 0.0689], ["Si", 0.7995, 0.1029, 0.0686], ["Si", 0.8987, 0.8025, 0.0694], ["Si", 0.9988, 0.5034, 0.0692], ["C", 0.1508, 0.0579, 0.0324], ["C", 0.4513, 0.1571, 0.0322], ["C", 0.3471, 0.4539, 0.0328], ["C", 0.65, 0.5536, 0.0344], ["C", 0.5529, 0.8579, 0.0345], ["C", 0.8502, 0.9545, 0.0331], ["C", 0.7502, 0.2534, 0.0328], ["C", 0.0491, 0.3544, 0.0328], ["C", 0.9479, 0.655, 0.0353], ["C", 0.2529, 0.7563, 0.0362], ["Si", 0.001, 0.9973, 0.9991], ["Si", 0.3027, 0.1082, 0.9985], ["Si", 0.1929, 0.418, 0.9971], ["Si", 0.4992, 0.5108, 0.9996], ["Si", 0.4038, 0.803, 0.002], ["Si", 0.7025, 0.8995, 0.9984], ["Si", 0.6009, 0.2111, 0.9977], ["Si", 0.8978, 0.3135, 0.9986], ["Si", 0.7999, 0.6067, 0.999], ["Si", 0.1016, 0.7067, 0.0036], ["Al", 0.956, 0.7779, 0.786], ["N", 0.1735, 0.5633, 0.6714], ["O", 0.069, 0.5164, 0.8829], ["N", 0.247, 0.2381, 0.5158], ["Al", 0.0953, 0.6787, 0.5575], ["Al", 0.2968, 0.5939, 0.4838], ["N", 0.1466, 0.0382, 0.8959], ["N", 0.8894, 0.4221, 0.6871], ["Al", 0.876, 0.7417, 0.6256], ["N", 0.9289, 0.7538, 0.8933], ["Al", 0.124, 0.7492, 0.7], ["N", 0.72, 0.5687, 0.8869], ["Al", 0.5857, 0.2294, 0.8532], ["N", 0.637, 0.0664, 0.8226], ["N", 0.9345, 0.0801, 0.703], ["N", 0.9313, 0.6047, 0.8037], ["Al", 0.2108, 0.3899, 0.5481], ["N", 0.1423, 0.4061, 0.7558], ["N", 0.1508, 0.0345, 0.5881], ["N", 0.9333, 0.7591, 0.6844], ["Al", 0.8035, 0.5929, 0.6977], ["Al", 0.8023, 0.5449, 0.5585], ["Al", 0.0091, 0.4965, 0.6489], ["Al", 0.246, 0.57, 0.8683], ["Al", 0.8276, 0.9214, 0.6982], ["Al", 0.1083, 0.2509, 0.7843], ["Al", 0.3003, 0.587, 0.6273], ["N", 0.7207, 0.2672, 0.8944], ["N", 0.5609, 0.9224, 0.6658], ["N", 0.6498, 0.4614, 0.5805], ["N", 0.5498, 0.363, 0.9666], ["N", 0.6538, 0.0582, 0.9657], ["N", 0.4445, 0.6358, 0.5176], ["N", 0.4639, 0.6075, 0.6542], ["N", 0.6598, 0.5784, 0.7364], ["Al", 0.3482, 0.4026, 0.7939], ["N", 0.3559, 0.9583, 0.9674], ["N", 0.239, 0.2468, 0.6694], ["Al", 0.9001, 0.5923, 0.8594], ["N", 0.6456, 0.5429, 0.4456], ["Al", 0.5834, 0.201, 0.5516], ["N", 0.7467, 0.2403, 0.4464], ["N", 0.6745, 0.0571, 0.5306], ["N", 0.676, 0.247, 0.7384], ["N", 0.4186, 0.4139, 0.7353], ["Al", 0.7091, 0.8853, 0.5563], ["Al", 0.2923, 0.08, 0.5528], ["N", 0.751, 0.7542, 0.9705], ["N", 0.5366, 0.3134, 0.6549], ["Al", 0.5957, 0.6981, 0.486], ["Al", 0.9958, 0.4899, 0.4837], ["Al", 0.4174, 0.9171, 0.7043], ["N", 0.7333, 0.8988, 0.7484], ["N", 0.5452, 0.389, 0.8181], ["N", 0.5366, 0.3378, 0.512], ["N", 0.0666, 0.8549, 0.9716], ["N", 0.1482, 0.5356, 0.5165], ["Al", 0.3222, 0.0784, 0.7778], ["N", 0.3445, 0.4447, 0.4451], ["Al", 0.8298, 0.0894, 0.8282], ["Al", 0.5278, 0.0018, 0.6155], ["N", 0.4411, 0.1607, 0.894], ["Al", 0.6177, 0.7468, 0.7641], ["N", 0.4317, 0.7608, 0.7392], ["N", 0.2477, 0.2672, 0.9626], ["N", 0.3362, 0.9344, 0.5191], ["Al", 0.4919, 0.4796, 0.5522], ["N", 0.1491, 0.0409, 0.4452], ["Al", 0.533, 0.8936, 0.8407], ["Al", 0.9947, 0.985, 0.5593], ["Al", 0.5753, 0.7528, 0.6386], ["N", 0.56, 0.7198, 0.8191], ["Al", 0.4141, 0.3326, 0.9229], ["N", 0.2403, 0.7356, 0.903], ["N", 0.3503, 0.9417, 0.8207], ["N", 0.4553, 0.0781, 0.7363], ["Al", 0.7362, 0.747, 0.9113], ["Al", 0.2329, 0.4005, 0.7057], ["N", 0.9493, 0.6439, 0.4453], ["Al", 0.3952, 0.7934, 0.5524], ["Al", 0.8946, 0.7869, 0.4873], ["N", 0.8618, 0.8936, 0.5917], ["N", 0.1596, 0.093, 0.7507], ["N", 0.2264, 0.9087, 0.6778], ["N", 0.4428, 0.1527, 0.441], ["Al", 0.8575, 0.2606, 0.7208], ["N", 0.2487, 0.7335, 0.5907], ["N", 0.9203, 0.2053, 0.7879], ["Al", 0.296, 0.0923, 0.858], ["Al", 0.3744, 0.2771, 0.6278], ["Al", 0.4243, 0.6885, 0.9174], ["N", 0.8454, 0.9406, 0.4472], ["N", 0.9645, 0.5908, 0.5943], ["Al", 0.1063, 0.1798, 0.9319], ["Al", 0.993, 0.9195, 0.8708], ["Al", 0.7917, 0.1312, 0.9256], ["N", 0.9479, 0.1596, 0.965], ["N", 0.9639, 0.1109, 0.5156], ["Al", 0.0704, 0.6529, 0.9222], ["Al", 0.697, 0.3913, 0.4843], ["Al", 0.2048, 0.8954, 0.6204], ["Al", 0.4733, 0.5901, 0.7131], ["N", 0.9557, 0.9406, 0.8134], ["N", 0.7262, 0.642, 0.6452], ["Al", 0.0942, 0.1853, 0.4852], ["N", 0.0472, 0.8208, 0.5189], ["Al", 0.6329, 0.0687, 0.7617], ["N", 0.2732, 0.2311, 0.8171], ["N", 0.7462, 0.7335, 0.5189], ["Al", 0.5043, 0.2487, 0.708], ["N", 0.4516, 0.6606, 0.9738], ["N", 0.2475, 0.7431, 0.4459], ["N", 0.5529, 0.8305, 0.4437], ["N", 0.1366, 0.5655, 0.972], ["N", 0.0489, 0.3414, 0.4455], ["Al", 0.5646, 0.5525, 0.8492], ["Al", 0.6196, 0.4104, 0.764], ["Al", 0.1435, 0.0934, 0.6919], ["N", 0.5549, 0.8437, 0.9008], ["Al", 0.7177, 0.423, 0.9246], ["Al", 0.9847, 0.0426, 0.7625], ["N", 0.5463, 0.839, 0.5849], ["Al", 0.6116, 0.4781, 0.6371], ["Al", 0.3177, 0.7603, 0.7886], ["N", 0.3319, 0.4325, 0.5889], ["N", 0.4404, 0.1432, 0.5874], ["Al", 0.5052, 0.0079, 0.9278], ["Al", 0.207, 0.895, 0.9316], ["Al", 0.8008, 0.0939, 0.4906], ["Al", 0.1044, 0.5668, 0.7814], ["N", 0.4131, 0.5062, 0.8934], ["O", 0.8602, 0.0359, 0.8843], ["N", 0.2748, 0.579, 0.812], ["N", 0.1278, 0.7485, 0.7584], ["N", 0.8475, 0.4441, 0.5115], ["Al", 0.1938, 0.8901, 0.4873], ["N", 0.8415, 0.4559, 0.9695], ["Al", 0.3938, 0.2805, 0.4806]]}, "structure_after_r2scan": {"lattice_angstrom": [[8.708, 4.354, 0.0], [-4.354, 8.708, 0.0], [0.0, 0.0, 31.474]], "sites_fractional": [["Si", 0.9967, 0.9954, 0.4162], ["Si", 0.3016, 0.0929, 0.4145], ["Si", 0.1974, 0.3941, 0.4145], ["Si", 0.4992, 0.4953, 0.4145], ["Si", 0.4027, 0.7975, 0.4151], ["Si", 0.6959, 0.8941, 0.4165], ["Si", 0.5964, 0.1925, 0.4158], ["Si", 0.8964, 0.2926, 0.416], ["Si", 0.7976, 0.5961, 0.4153], ["Si", 0.0993, 0.6957, 0.415], ["C", 0.2471, 0.2458, 0.3806], ["C", 0.3492, 0.9451, 0.3803], ["C", 0.4475, 0.6452, 0.3806], ["C", 0.551, 0.3465, 0.3809], ["C", 0.6497, 0.0456, 0.3813], ["C", 0.751, 0.7463, 0.381], ["C", 0.849, 0.4452, 0.3817], ["C", 0.9488, 0.1461, 0.3814], ["C", 0.0493, 0.8469, 0.3814], ["C", 0.1484, 0.5462, 0.381], ["Si", 0.098, 0.1986, 0.346], ["Si", 0.1991, 0.8986, 0.3461], ["Si", 0.299, 0.5983, 0.3458], ["Si", 0.3992, 0.2984, 0.3462], ["Si", 0.4998, 0.9984, 0.3462], ["Si", 0.5993, 0.6986, 0.3463], ["Si", 0.699, 0.3987, 0.3461], ["Si", 0.7983, 0.098, 0.3464], ["Si", 0.8991, 0.7984, 0.3462], ["Si", 0.9982, 0.4982, 0.3461], ["C", 0.15, 0.05, 0.3113], ["C", 0.45, 0.15, 0.3113], ["C", 0.35, 0.45, 0.3113], ["C", 0.65, 0.55, 0.3113], ["C", 0.55, 0.85, 0.3113], ["C", 0.85, 0.95, 0.3113], ["C", 0.75, 0.25, 0.3113], ["C", 0.05, 0.35, 0.3113], ["C", 0.95, 0.65, 0.3113], ["C", 0.25, 0.75, 0.3113], ["Si", 0.0, 0.0, 0.2767], ["Si", 0.3, 0.1, 0.2767], ["Si", 0.2, 0.4, 0.2767], ["Si", 0.5, 0.5, 0.2767], ["Si", 0.4, 0.8, 0.2767], ["Si", 0.7, 0.9, 0.2767], ["Si", 0.6, 0.2, 0.2767], ["Si", 0.9, 0.3, 0.2767], ["Si", 0.8, 0.6, 0.2767], ["Si", 0.1, 0.7, 0.2767], ["C", 0.25, 0.25, 0.2421], ["C", 0.35, 0.95, 0.2421], ["C", 0.45, 0.65, 0.2421], ["C", 0.55, 0.35, 0.2421], ["C", 0.65, 0.05, 0.2421], ["C", 0.75, 0.75, 0.2421], ["C", 0.85, 0.45, 0.2421], ["C", 0.95, 0.15, 0.2421], ["C", 0.05, 0.85, 0.2421], ["C", 0.15, 0.55, 0.2421], ["Si", 0.1, 0.2, 0.2075], ["Si", 0.2, 0.9, 0.2075], ["Si", 0.3, 0.6, 0.2075], ["Si", 0.4, 0.3, 0.2075], ["Si", 0.5, 1.0, 0.2075], ["Si", 0.6, 0.7, 0.2075], ["Si", 0.7, 0.4, 0.2075], ["Si", 0.8, 0.1, 0.2075], ["Si", 0.9, 0.8, 0.2075], ["Si", 1.0, 0.5, 0.2075], ["C", 0.15, 0.05, 0.1729], ["C", 0.45, 0.15, 0.1729], ["C", 0.35, 0.45, 0.1729], ["C", 0.65, 0.55, 0.1729], ["C", 0.55, 0.85, 0.1729], ["C", 0.85, 0.95, 0.1729], ["C", 0.75, 0.25, 0.1729], ["C", 0.05, 0.35, 0.1729], ["C", 0.95, 0.65, 0.1729], ["C", 0.25, 0.75, 0.1729], ["Si", 0.0, 0.0, 0.1383], ["Si", 0.3, 0.1, 0.1383], ["Si", 0.2, 0.4, 0.1383], ["Si", 0.5, 0.5, 0.1383], ["Si", 0.4, 0.8, 0.1383], ["Si", 0.7, 0.9, 0.1383], ["Si", 0.6, 0.2, 0.1383], ["Si", 0.9, 0.3, 0.1383], ["Si", 0.8, 0.6, 0.1383], ["Si", 0.1, 0.7, 0.1383], ["C", 0.25, 0.25, 0.1038], ["C", 0.35, 0.95, 0.1038], ["C", 0.45, 0.65, 0.1038], ["C", 0.55, 0.35, 0.1038], ["C", 0.65, 0.05, 0.1038], ["C", 0.75, 0.75, 0.1038], ["C", 0.85, 0.45, 0.1038], ["C", 0.95, 0.15, 0.1038], ["C", 0.05, 0.85, 0.1038], ["C", 0.15, 0.55, 0.1038], ["Si", 0.0997, 0.2039, 0.0685], ["Si", 0.2005, 0.9036, 0.0692], ["Si", 0.3005, 0.6013, 0.0692], ["Si", 0.3987, 0.304, 0.0683], ["Si", 0.5007, 0.0033, 0.0688], ["Si", 0.6005, 0.7016, 0.0689], ["Si", 0.6998, 0.4024, 0.0687], ["Si", 0.7999, 0.1018, 0.0685], ["Si", 0.899, 0.8018, 0.0692], ["Si", 0.9993, 0.5024, 0.0689], ["C", 0.1519, 0.057, 0.0329], ["C", 0.452, 0.1557, 0.0325], ["C", 0.3476, 0.4526, 0.0331], ["C", 0.6505, 0.5524, 0.0347], ["C", 0.5535, 0.8567, 0.0347], ["C", 0.8512, 0.9534, 0.0335], ["C", 0.7509, 0.2515, 0.0333], ["C", 0.0502, 0.3528, 0.0333], ["C", 0.9489, 0.654, 0.0356], ["C", 0.2536, 0.7552, 0.0363], ["Si", 0.0022, 0.9965, 0.9995], ["Si", 0.3034, 0.107, 0.9986], ["Si", 0.1939, 0.4154, 0.9974], ["Si", 0.4997, 0.5086, 0.9998], ["Si", 0.4048, 0.8017, 0.0021], ["Si", 0.7036, 0.8978, 0.9985], ["Si", 0.6022, 0.2091, 0.9979], ["Si", 0.8992, 0.3109, 0.9992], ["Si", 0.8011, 0.605, 0.9993], ["Si", 0.1021, 0.7057, 0.0036], ["Al", 0.9343, 0.7791, 0.7821], ["N", 0.1867, 0.5612, 0.6748], ["O", 0.0766, 0.514, 0.8821], ["N", 0.2491, 0.2373, 0.5172], ["Al", 0.0982, 0.6695, 0.5582], ["Al", 0.3013, 0.5924, 0.4845], ["N", 0.1531, 0.0329, 0.8961], ["N", 0.9053, 0.4016, 0.6888], ["Al", 0.8938, 0.7122, 0.6244], ["N", 0.9345, 0.7502, 0.8943], ["Al", 0.1236, 0.7398, 0.6988], ["N", 0.7269, 0.5648, 0.8885], ["Al", 0.5932, 0.2249, 0.8524], ["N", 0.6471, 0.0597, 0.8233], ["N", 0.9387, 0.064, 0.7032], ["N", 0.9312, 0.6059, 0.8036], ["Al", 0.2097, 0.3898, 0.5499], ["N", 0.1594, 0.4094, 0.7603], ["N", 0.1548, 0.0322, 0.5887], ["N", 0.9312, 0.7451, 0.6828], ["Al", 0.8173, 0.5709, 0.6937], ["Al", 0.8208, 0.4854, 0.5718], ["Al", 0.052, 0.4335, 0.6535], ["Al", 0.2536, 0.5704, 0.8676], ["Al", 0.8207, 0.9081, 0.696], ["Al", 0.1171, 0.248, 0.7837], ["Al", 0.3059, 0.5859, 0.6285], ["N", 0.7202, 0.2632, 0.8964], ["N", 0.599, 0.9106, 0.6672], ["N", 0.6498, 0.4047, 0.5827], ["N", 0.5505, 0.3611, 0.9676], ["N", 0.6558, 0.0549, 0.9665], ["N", 0.4507, 0.633, 0.5186], ["N", 0.4755, 0.6012, 0.6533], ["N", 0.6694, 0.5689, 0.7334], ["Al", 0.3466, 0.4041, 0.7932], ["N", 0.3579, 0.956, 0.9683], ["N", 0.2, 0.2726, 0.6647], ["Al", 0.9051, 0.5911, 0.8591], ["N", 0.6473, 0.5437, 0.446], ["Al", 0.5954, 0.2188, 0.5589], ["N", 0.7483, 0.2413, 0.4477], ["N", 0.6857, 0.0678, 0.5391], ["N", 0.6846, 0.2379, 0.7405], ["N", 0.4287, 0.4065, 0.7365], ["Al", 0.7173, 0.8825, 0.557], ["Al", 0.3001, 0.0769, 0.554], ["N", 0.7527, 0.7524, 0.971], ["N", 0.5259, 0.2989, 0.6577], ["Al", 0.5955, 0.7036, 0.4853], ["Al", 0.9952, 0.4909, 0.4856], ["Al", 0.434, 0.9064, 0.7034], ["N", 0.7543, 0.8801, 0.7516], ["N", 0.5543, 0.3858, 0.8185], ["N", 0.5392, 0.3371, 0.5119], ["N", 0.0693, 0.8546, 0.9726], ["N", 0.1526, 0.5329, 0.5159], ["Al", 0.3316, 0.075, 0.7766], ["N", 0.3465, 0.4441, 0.4454], ["Al", 0.8416, 0.081, 0.8265], ["Al", 0.543, 0.998, 0.6171], ["N", 0.4456, 0.1557, 0.8943], ["Al", 0.6284, 0.7336, 0.7641], ["N", 0.4412, 0.7525, 0.7397], ["N", 0.2484, 0.2625, 0.9636], ["N", 0.3425, 0.9313, 0.5195], ["Al", 0.496, 0.4734, 0.5529], ["N", 0.152, 0.0408, 0.4455], ["Al", 0.5421, 0.886, 0.8399], ["Al", 0.0028, 0.9734, 0.5593], ["Al", 0.5955, 0.7392, 0.6366], ["N", 0.5892, 0.7153, 0.8206], ["Al", 0.4206, 0.3292, 0.9218], ["N", 0.2459, 0.732, 0.9044], ["N", 0.3578, 0.9357, 0.8197], ["N", 0.4683, 0.0667, 0.736], ["Al", 0.741, 0.7441, 0.911], ["Al", 0.2457, 0.4044, 0.7093], ["N", 0.9504, 0.6428, 0.4458], ["Al", 0.4007, 0.791, 0.5534], ["Al", 0.8984, 0.7913, 0.4868], ["N", 0.8777, 0.8664, 0.5909], ["N", 0.1725, 0.0983, 0.7478], ["N", 0.2391, 0.908, 0.6769], ["N", 0.4441, 0.1522, 0.4414], ["Al", 0.8663, 0.247, 0.7229], ["N", 0.2518, 0.7298, 0.5912], ["N", 0.931, 0.1974, 0.7866], ["Al", 0.3026, 0.0861, 0.8571], ["Al", 0.366, 0.2738, 0.6283], ["Al", 0.4306, 0.6853, 0.9173], ["N", 0.8479, 0.9443, 0.4467], ["N", 0.9906, 0.5503, 0.5964], ["Al", 0.1085, 0.1753, 0.9312], ["Al", 0.9992, 0.9134, 0.8699], ["Al", 0.7951, 0.1255, 0.9254], ["N", 0.9503, 0.1563, 0.9658], ["N", 0.969, 0.1041, 0.5163], ["Al", 0.0768, 0.648, 0.9214], ["Al", 0.6982, 0.3938, 0.4856], ["Al", 0.21, 0.8919, 0.6201], ["Al", 0.4824, 0.5833, 0.7123], ["N", 0.9672, 0.9356, 0.8133], ["N", 0.7383, 0.609, 0.6374], ["Al", 0.0976, 0.1831, 0.4864], ["N", 0.0534, 0.8151, 0.5186], ["Al", 0.6454, 0.0568, 0.7625], ["N", 0.2816, 0.2256, 0.8172], ["N", 0.7416, 0.7595, 0.5131], ["Al", 0.5185, 0.2386, 0.7106], ["N", 0.4529, 0.6585, 0.9744], ["N", 0.2503, 0.7419, 0.446], ["N", 0.5508, 0.8329, 0.4425], ["N", 0.1368, 0.5633, 0.9726], ["N", 0.049, 0.3412, 0.4466], ["Al", 0.5772, 0.5486, 0.8487], ["Al", 0.6262, 0.4049, 0.7639], ["Al", 0.1384, 0.0918, 0.6894], ["N", 0.5582, 0.8396, 0.9016], ["Al", 0.7216, 0.42, 0.9253], ["Al", 0.0022, 0.0335, 0.7613], ["N", 0.5526, 0.8345, 0.5862], ["Al", 0.607, 0.4563, 0.638], ["Al", 0.3097, 0.7631, 0.7854], ["N", 0.3372, 0.4311, 0.5895], ["N", 0.4427, 0.1372, 0.5905], ["Al", 0.508, 0.0043, 0.9276], ["Al", 0.2106, 0.8917, 0.932], ["Al", 0.8007, 0.0939, 0.4945], ["Al", 0.1054, 0.5726, 0.7824], ["N", 0.4182, 0.5035, 0.8937], ["O", 0.8693, 0.0342, 0.8843], ["N", 0.2812, 0.5874, 0.812], ["N", 0.124, 0.7517, 0.7574], ["N", 0.8475, 0.4446, 0.5152], ["Al", 0.1991, 0.8882, 0.4879], ["N", 0.8427, 0.453, 0.9709], ["Al", 0.3961, 0.2786, 0.482]]}, "definitions": "The barrier for holes is the channel's valence edge less the insulator's, and that for electrons is the insulator's conduction edge less the channel's. By our own rule, the glass's valence edge passes over one filled level for every 20 anions, which in oxides usually puts it 0.2 to 0.7 eV under the highest, and with nitrogen can put it further. Its conduction edge passes over up to as many empty levels that are spread over fewer than ten atoms.", "run_times": ["r²SCAN and HSE06 on the channel's crystal in our DFT code (8 atoms): 9 s on 16 vCPUs (AMD EPYC).", "melt, quench and vibrations of the glass with PET-MAD, 6 runs (142 atoms): 3,089 to 3,964 s each on 4 vCPUs (AMD EPYC).", "r²SCAN relaxation of the glass in our DFT code, 6 runs (142 atoms): 77 to 174 s each on 16 vCPUs (AMD EPYC, Intel Xeon).", "levels of the glass in our DFT code, once with HSE06 and twice with dielectric-dependent PBE0, 6 runs (142 atoms): 147 to 551 s each on 16 vCPUs (AMD EPYC, Intel Xeon).", "melt and quench of the insulator on the channel with PET-MAD, 10 runs (268 atoms): 891 to 1,949 s each on 16 vCPUs (AMD EPYC, Intel Xeon).", "r²SCAN relaxation of the stack in our DFT code, 10 runs (268 atoms): 69 to 208 s each on 16 vCPUs (AMD EPYC, Intel Xeon)."]}